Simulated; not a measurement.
{"material": "amorphous In₉₄Zn₆ oxide", "family": "amorphous oxide semiconductors", "design": {"base": "In", "second": "Zn", "second_percent": 6, "third": null, "third_percent": 0, "fourth": null, "fourth_percent": 0}, "nominal_atomic_percent": {"In": 38.06, "O": 59.51, "Zn": 2.43}, "method": "One cell of this glass, which learned potentials quenched from the melt and DFT then relaxed. One cell's values scatter about the glass's. Springs kept the hot anions from pairing. So fast a quench leaves more disorder than a real glass has, and the composition may really crystallise or unmix. VASP then calculated the cells in r²SCAN+rVV10 at one k-point, without spin. A cell counts as relaxed if no force is over 0.15 eV/Å. A learned potential proposes how the ions follow a strain or a field, and directions in which it slides are pinned. That can leave one cell's modulus a fifth too high. The moduli are Voigt's averages, an upper bound. Neighbours are counted within 1.32 times the cation's usual distance to its three nearest anions, and their means are over the cations. The mean bond length averages each kind of bond's median. The formation energy is from the elements' crystals and molecules, whose runs had their own cutoff and k-meshes, with no correction. The electrons' responses are plain r²SCAN's. ε∞ is from our DFT code, by perturbation theory on a 3×3×3 mesh, with the cells as VASP had relaxed them. The ions' part of κ is VASP's, with Born charges from a finite field at one k-point. The spectrum is VASP's, of independent electrons on a 3×3×3 mesh, with the empty bands raised by HSE06's shift. Tauc's line is fitted where α is 30,000 to 200,000 per cm, and no gap is given where it ends well below the cells' lowest transitions. The index is at 633 nm, from our DFT code's ε∞, with that spectrum's dispersion.", "check_against_measurements": {"summary": "Against measurements on dense films and bulk glasses of oxides and oxynitrides, this method's mean error, and its root-mean-square error in a change, were: density 1% low and 5% (45 cases); Young's modulus 18% low and 21% (29 cases); index 1% high and 3% (34 cases); dielectric constant κ 3% low and 37% (76 cases); Tauc gap 13% low and 23% (31 cases, and 1 with no value). Over amorphous materials of all sorts, they were 1% high and 2% for 50 bond lengths, and 1% high and 13% for 53 coordination numbers. No formation energy or thermal conductivity was compared. Those cases had ε∞ from VASP's finite field at one k-point, so the index and κ with our DFT code's ε∞ haven't been compared with measurements.", "properties": {"density": {"bar": "met", "least_change_taken_as_resolved": "12%"}, "Young's modulus": {"bar": "missed, with an error in a change of 21% (23% among films), against a bar of 11% and 64% for predicting no change", "least_change_taken_as_resolved": "26%"}, "refractive index": {"bar": "missed, with an error in a change of 4.1% among films, against a bar of 3.5% and 19% for predicting no change", "least_change_taken_as_resolved": "7%"}, "dielectric constant κ": {"bar": "missed, with an error in a change of 37% (45% among films), against a bar of 15% and 90% for predicting no change", "least_change_taken_as_resolved": "57%"}, "mean bond length": {"bar": "missed, with an error in a change of 2.7% among films, against a bar of 2% and 22% for predicting no change", "least_change_taken_as_resolved": "4%"}, "mean coordination number": {"bar": "missed, with an error in a change of 13% (15% among films), against a bar of 10% and 69% for predicting no change", "least_change_taken_as_resolved": "17%"}}}, "atoms_in_the_cell": {"In": 38, "O": 60, "Zn": 3}, "density_g_per_cm3": 6.825, "youngs_modulus_gpa": 111.372, "mean_coordination": 5.463, "mean_bond_length_angstrom": 2.156, "formation_energy_ev_per_atom": -1.754, "static_dielectric_constant": 16.459, "refractive_index": 2.244, "bulk_modulus_gpa": 114.856, "shear_modulus_gpa": 41.607, "electronic_dielectric_constant": 4.605, "hse06_gap_between_levels_at_gamma_ev": 1.886, "failures": [], "structure_from_the_learned_potential": {"cubic_cell_side_angstrom": 11.042, "positions_angstrom": {"In": [[0.97, 2.293, 10.816], [2.226, 6.07, 3.562], [7.031, 5.158, 1.121], [5.619, 6.545, 3.913], [10.124, 6.425, 4.101], [8.254, 9.239, 4.308], [7.039, 0.477, 9.0], [6.24, 3.985, 8.962], [0.714, 0.947, 7.565], [8.219, 3.99, 3.9], [9.637, 10.924, 10.765], [3.357, 0.442, 1.306], [9.643, 5.492, 10.171], [4.489, 3.227, 3.151], [3.718, 3.849, 10.887], [6.064, 0.563, 4.087], [2.994, 0.638, 5.437], [2.516, 3.964, 7.237], [6.533, 2.022, 0.721], [1.304, 8.558, 0.549], [5.703, 9.454, 6.472], [9.195, 7.641, 1.389], [10.372, 8.8, 8.361], [9.215, 2.682, 8.772], [4.891, 6.59, 8.107], [4.085, 7.009, 0.524], [9.087, 1.153, 5.382], [0.064, 9.24, 5.156], [3.161, 9.105, 3.42], [7.532, 8.232, 9.678], [5.991, 3.246, 6.104], [2.414, 7.652, 6.375], [10.709, 5.692, 7.082], [7.853, 6.765, 6.622], [3.961, 9.556, 9.351], [6.275, 9.596, 1.16], [3.868, 1.482, 8.746], [1.0, 3.201, 4.395]], "O": [[2.472, 7.559, 2.087], [1.022, 4.743, 5.911], [7.883, 3.21, 1.871], [4.596, 10.262, 4.845], [4.009, 8.473, 7.487], [10.872, 1.298, 9.425], [10.967, 9.404, 10.291], [3.141, 0.177, 10.28], [8.398, 5.853, 2.771], [5.22, 2.526, 10.094], [8.306, 9.293, 0.489], [2.621, 2.392, 1.029], [0.397, 5.103, 3.067], [8.517, 9.976, 8.921], [6.697, 7.845, 5.084], [8.029, 6.64, 0.002], [0.927, 7.293, 4.779], [5.55, 8.441, 10.458], [5.134, 1.396, 2.297], [9.079, 5.297, 5.599], [7.17, 10.284, 2.904], [6.116, 0.159, 10.92], [9.868, 8.311, 3.152], [3.268, 5.865, 7.124], [10.657, 1.091, 1.19], [10.449, 4.38, 8.64], [2.823, 8.067, 10.276], [3.754, 7.267, 4.517], [5.334, 3.948, 1.33], [2.093, 9.646, 5.155], [6.429, 5.207, 7.196], [1.682, 10.161, 1.953], [2.705, 0.199, 7.552], [4.676, 1.987, 4.956], [10.884, 6.804, 0.433], [10.842, 10.235, 6.973], [4.97, 5.523, 9.916], [7.389, 10.671, 5.683], [4.341, 9.691, 1.84], [6.561, 7.942, 7.821], [10.708, 3.883, 0.397], [7.23, 2.367, 7.869], [6.041, 4.529, 4.258], [0.713, 7.417, 7.605], [4.505, 3.19, 7.57], [1.838, 1.315, 3.726], [8.327, 1.501, 10.363], [9.38, 8.044, 5.729], [10.037, 10.779, 4.183], [10.012, 2.021, 6.933], [2.916, 4.186, 3.948], [10.003, 2.738, 3.821], [7.401, 2.258, 4.81], [1.782, 2.253, 6.24], [2.726, 5.356, 0.778], [2.37, 3.09, 9.271], [9.13, 6.989, 8.495], [5.732, 6.831, 1.864], [5.325, 10.836, 8.119], [7.914, 4.188, 10.166]], "Zn": [[9.765, 2.737, 1.744], [0.4, 0.345, 2.831], [0.858, 5.237, 1.15]]}}, "structure_relaxed_by_dft": {"cubic_cell_side_angstrom": 11.033, "positions_angstrom": {"In": [[0.981, 2.285, 10.821], [2.228, 6.064, 3.542], [7.009, 5.156, 1.112], [5.615, 6.533, 3.913], [10.13, 6.406, 4.105], [8.251, 9.233, 4.309], [7.027, 0.473, 8.986], [6.239, 3.968, 8.937], [0.704, 0.957, 7.568], [8.204, 3.982, 3.892], [9.634, 10.915, 10.754], [3.353, 0.431, 1.305], [9.657, 5.486, 10.16], [4.446, 3.199, 3.135], [3.73, 3.855, 10.885], [6.062, 0.561, 4.079], [2.99, 0.632, 5.441], [2.496, 3.968, 7.249], [6.536, 1.996, 0.721], [1.283, 8.562, 0.552], [5.693, 9.445, 6.461], [9.168, 7.606, 1.414], [10.35, 8.814, 8.327], [9.21, 2.699, 8.779], [4.894, 6.598, 8.128], [4.078, 7.023, 0.529], [9.08, 1.151, 5.394], [0.068, 9.236, 5.147], [3.161, 9.098, 3.423], [7.532, 8.215, 9.669], [5.976, 3.236, 6.087], [2.422, 7.631, 6.363], [10.702, 5.712, 7.09], [7.84, 6.753, 6.61], [3.929, 9.554, 9.326], [6.27, 9.557, 1.154], [3.863, 1.482, 8.736], [0.99, 3.204, 4.407]], "O": [[2.464, 7.56, 2.085], [1.015, 4.756, 5.91], [7.877, 3.215, 1.859], [4.592, 10.245, 4.823], [4.008, 8.469, 7.472], [10.858, 1.31, 9.425], [10.988, 9.426, 10.246], [3.117, 0.186, 10.276], [8.383, 5.862, 2.771], [5.228, 2.515, 10.089], [8.313, 9.265, 0.491], [2.64, 2.4, 1.049], [0.393, 5.083, 3.064], [8.512, 9.964, 8.91], [6.693, 7.844, 5.072], [8.02, 6.612, 11.028], [0.937, 7.289, 4.766], [5.535, 8.416, 10.426], [5.13, 1.378, 2.288], [9.064, 5.284, 5.589], [7.17, 10.269, 2.891], [6.103, 0.132, 10.907], [9.869, 8.299, 3.165], [3.256, 5.865, 7.171], [10.656, 1.092, 1.183], [10.492, 4.378, 8.634], [2.805, 8.067, 10.269], [3.754, 7.254, 4.522], [5.327, 3.945, 1.34], [2.094, 9.643, 5.158], [6.41, 5.208, 7.175], [1.679, 10.156, 1.956], [2.689, 0.182, 7.56], [4.663, 1.978, 4.95], [10.873, 6.814, 0.441], [10.793, 10.264, 6.94], [4.992, 5.514, 9.932], [7.381, 10.66, 5.68], [4.333, 9.656, 1.821], [6.567, 7.937, 7.811], [10.706, 3.881, 0.391], [7.224, 2.356, 7.841], [6.031, 4.514, 4.242], [0.718, 7.449, 7.585], [4.492, 3.184, 7.558], [1.855, 1.326, 3.719], [8.312, 1.491, 10.364], [9.373, 8.042, 5.755], [10.021, 10.774, 4.173], [10.0, 2.043, 6.934], [2.909, 4.187, 3.963], [9.994, 2.732, 3.825], [7.393, 2.245, 4.796], [1.778, 2.255, 6.244], [2.739, 5.355, 0.805], [2.372, 3.092, 9.282], [9.138, 6.971, 8.482], [5.734, 6.847, 1.863], [5.307, 10.834, 8.099], [7.946, 4.173, 10.1]], "Zn": [[9.768, 2.74, 1.754], [0.399, 0.357, 2.837], [0.863, 5.239, 1.143]]}}, "run_times": ["melt and quench on the learned potential PET-MAD-S 1.6, 6 runs (99 to 101 atoms): 9,926 to 15,269 s each on 4 vCPUs (AMD EPYC, Intel Xeon).", "r²SCAN response to a field in our DFT code, 4 runs (99 to 101 atoms): 29 to 34 s each on one H100."]}